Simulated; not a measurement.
{"formula": "Sr2CoSbO6", "space_group": "C2/m", "property": "phonon spectrum", "method": {"name": "harmonic phonons by finite displacements in r²SCAN+U", "program": "Our DFT code for the forces and phonopy 4.13 for the interpolation, with our own scripts for the force constants and sums", "known_error": "In our tests of r²SCAN, 11 of 136 crystals with a measured structure had an imaginary mode, and in 7 crystals whose lowest mode was at 20i to 73i cm⁻¹, VASP's lay within 9 cm⁻¹ of it."}, "notes": ["The force constants are from frozen waves at 6 distinct wavevectors, on a superlattice that is at least 11 Å across.", "The LO–TO splitting is from Born charges and ε∞ found by perturbation theory in our DFT code with PBEsol+U, on the crystal as relaxed in PBEsol+U, with a U of 3.32 eV on Co, so the longitudinal modes and the highest frequency are less sure than the rest.", "The zone's boundary is listed only where a wave doubles the cell.", "The dispersion's lines are in the reciprocal axes of the conventional cell, and run from Γ up to the wave that doubles the primitive cell. A point with * is interpolated, which is least sure for the lowest branches, and can make a real mode imaginary. At ζ = 0 the longitudinal modes have their shift for that direction.", "A negative frequency is an imaginary one.", "Wavevectors q are in the reciprocal axes of the conventional cell.", "The values leave out spin–orbit coupling.", "The remaining notes are on the crystal's structure and ground state.", "In our tests on oxides, the gap in r²SCAN with a U missed measured ones by 0.5 eV on average, and was about as often too wide as too narrow.", "r²SCAN+U can choose the wrong magnetic order, or give one to a crystal that really has none."], "caution": "Some of these results are doubtful; see the notes after them.", "structure": {"cell": {"a": 9.544, "b": 5.648, "c": 5.687, "beta": 126.13}, "sites": [["Sr", "4i", 0.2497, 0, 0.7481], ["Co", "2a", 0, 0, 0], ["Sb", "2d", 0, 0.5, 0.5], ["O", "4i", 0.2435, 0, 0.1934], ["O", "8j", 0.0271, 0.2548, 0.2837]], "relaxed_in": "r²SCAN+U (U = 2.3 eV on Co)", "starting_structure": "a calculated one from the Materials Project"}, "values": {"has_imaginary_modes": true, "most_imaginary_frequency_cm-1": -35, "most_imaginary_at": "q = (1, 0, 0)", "highest_frequency_cm-1": 762, "optical_frequencies_at_gamma_cm-1": [44, 56, 135, 139, 141, 143, 145, 166, 178, 229, 238, 244, 254, 261, 291, 317, 325, 354, 384, 386, 405, 513, 538, 616, 625, 639, 761], "frequencies_at_zone_boundary_cm-1": {"q = (1, 0, 0)": [-35, 91, 104, 120, 121, 141, 143, 147, 164, 165, 215, 249, 252, 260, 278, 285, 297, 298, 300, 336, 363, 384, 429, 449, 543, 609, 621, 630, 712, 729], "q = (0, 0, 1/2)": [71, 93, 96, 111, 122, 122, 148, 149, 174, 190, 209, 211, 214, 231, 242, 278, 301, 302, 337, 341, 341, 366, 428, 440, 556, 571, 590, 616, 744, 756], "q = (1/2, 1/2, 0)": [82, 86, 101, 116, 121, 125, 158, 168, 174, 180, 208, 222, 234, 237, 246, 268, 285, 290, 331, 355, 361, 367, 420, 423, 558, 568, 589, 618, 744, 756], "q = (1, 0, 1/2)": [83, 84, 104, 106, 121, 122, 141, 153, 171, 182, 199, 212, 216, 232, 243, 282, 298, 302, 329, 331, 349, 366, 436, 440, 555, 559, 591, 611, 746, 759], "q = (1/2, 1/2, 1/2)": [89, 99, 105, 109, 110, 122, 142, 149, 180, 185, 206, 212, 230, 256, 266, 266, 277, 312, 315, 333, 359, 382, 426, 446, 521, 612, 626, 632, 697, 744]}, "dispersion_cm-1": {"(ζ, 0, 0)": {"ζ = 0": [0, 0, 0, 44, 56, 135, 139, 141, 145, 153, 166, 178, 229, 242, 244, 261, 291, 317, 321, 354, 384, 386, 403, 405, 513, 538, 625, 637, 726, 761], "ζ = 1/2*": [-22, 84, 104, 119, 121, 123, 142, 144, 150, 158, 187, 229, 242, 251, 259, 278, 278, 299, 315, 336, 379, 398, 409, 425, 539, 551, 622, 632, 722, 754], "ζ = 1": [-35, 91, 104, 120, 121, 141, 143, 147, 164, 165, 215, 249, 252, 260, 278, 285, 297, 298, 300, 336, 363, 384, 429, 449, 543, 609, 621, 630, 712, 729]}, "(0, ζ, 0)": {"ζ = 0": [0, 0, 0, 44, 56, 135, 141, 143, 145, 165, 166, 178, 237, 238, 254, 260, 289, 291, 325, 354, 384, 386, 397, 405, 513, 538, 616, 639, 712, 761], "ζ = 1/2*": [72, 83, 109, 125, 131, 132, 138, 164, 167, 173, 187, 224, 232, 237, 265, 273, 274, 295, 312, 346, 359, 382, 425, 426, 553, 567, 607, 625, 722, 756], "ζ = 1": [-35, 91, 104, 120, 121, 141, 143, 147, 164, 165, 215, 249, 252, 260, 278, 285, 297, 298, 300, 336, 363, 384, 429, 449, 543, 609, 621, 630, 712, 729]}, "(0, 0, ζ)": {"ζ = 0": [0, 0, 0, 44, 56, 135, 139, 141, 145, 148, 171, 178, 229, 238, 244, 261, 291, 316, 317, 340, 384, 386, 405, 416, 513, 538, 625, 632, 714, 761], "ζ = 1/24*": [-4, 11, 21, 49, 58, 135, 140, 140, 144, 149, 168, 181, 230, 238, 245, 261, 292, 316, 317, 340, 384, 386, 405, 417, 514, 538, 625, 632, 714, 761], "ζ = 1/4*": [48, 63, 104, 105, 117, 123, 128, 137, 151, 151, 165, 205, 235, 243, 243, 269, 303, 309, 312, 326, 376, 384, 416, 428, 533, 545, 620, 621, 726, 761], "ζ = 1/2": [71, 93, 96, 111, 122, 122, 148, 149, 174, 190, 209, 211, 214, 231, 242, 278, 301, 302, 337, 341, 341, 366, 428, 440, 556, 571, 590, 616, 744, 756]}}, "density_of_states": {"bin_width_cm-1": 40, "percent_of_modes": [0, 2, 13, 11, 9, 8, 9, 9, 7, 5, 6, 1, 0, 4, 3, 7, 0, 1, 5, 0], "percent_imaginary": 0.1}, "mean_frequency_cm-1": null, "zero_point_energy_meV_per_atom": null, "vibrational_entropy_J_per_K_mol_atoms": null, "isochoric_heat_capacity_J_per_K_mol_atoms": null}, "ground_state": {"method": "r²SCAN+U", "program": "our DFT code", "energy_above_hull_meV_per_atom": 5, "magnetic_order": "antiferromagnetic", "kind_of_order_is_decided_in_this_method": false}, "notes_on_the_results": {"notes": ["There are imaginary modes at 1 of the 6 wavevectors that were calculated. The lowest calculated mode is 35i cm⁻¹ at the zone-boundary point q = (1, 0, 0). It has 63% of its kinetic energy on O and 37% on Sr. O moves furthest. So the crystal would distort at 0 K, unless zero-point motion prevents it. Heat can make such a structure stable, which harmonic phonons can't show.", "The optical frequencies at Γ are without the shift of the longitudinal modes, which takes none above the highest.", "The sums over the modes don't count as values, since they need every mode to be real. With every imaginary mode taken as a real one of the same size, the sums over the zone give a mean frequency of 312 cm⁻¹, a zero-point energy of 57.9 meV per atom, and at 298 K an entropy of 22.5 and a heat capacity of 20.2 J/(K·mol of atoms). The lowest gap in the spectrum runs from 450 to 513 cm⁻¹.", "The forces are those of its calculated antiferromagnetic order at 0 K."]}, "run_times": {"this_property": ["Our DFT code, r²SCAN+U single point, 85 runs (spin-polarised): from 24 s (20 atoms, 108 k-points) to 1.9 min (40 atoms, 54 k-points) on 16 vCPUs (AMD EPYC), summing to 98 min.", "Our DFT code, PBEsol+U single point, 4 runs (20 atoms, spin-polarised): from 9 s (24 k-points, light settings) to 19 s (36 k-points) on 4 vCPUs (AMD EPYC), summing to 51 s.", "Our DFT code, PBEsol+U single point (20 atoms, 150 k-points, spin-polarised): 14 s on 16 vCPUs (AMD EPYC).", "Our DFT code, PBEsol+U search for the lowest filling of the orbitals, 2 runs (20 atoms, 12 k-points, spin-polarised, light settings): 8 to 56 s each on 4 vCPUs.", "Our DFT code, PBEsol+U relaxation (20 atoms, 36 k-points, spin-polarised, 7 steps): 15 s on 16 vCPUs (AMD EPYC).", "Our DFT code, PBEsol+U single point with band energies, 2 runs (20 atoms, 150 k-points, spin-polarised): 19 s (bands at 60 k-points) and 22 s (bands at 92 k-points) on 16 vCPUs (AMD EPYC).", "Our DFT code, PBEsol+U DFPT permittivity and Born charges with their ground state (20 atoms, 96 k-points, further k-points of its own for the field's response, spin-polarised): 1.7 min on 16 vCPUs (AMD EPYC).", "phonopy, phonon spectrum and thermal properties from given force constants (10 atoms): 6 s on 4 vCPUs (AMD EPYC).", "phonopy, phonon density of states from given force constants (10 atoms): 3 s on 4 vCPUs (AMD EPYC).", "phonopy, phonon dispersion from given force constants (10 atoms): 2 s on 4 vCPUs (AMD EPYC).", "Together these used 27 vCPU-hours."]}}